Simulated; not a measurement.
{"pair": "Sr–Sn", "atomic_numbers": [38, 50], "series": ["Short-range repulsion between Sr and another atom", "Short-range repulsion between Sn and another atom"], "about": "The energy of two neutral atoms as they're pushed together, over that of the separate atoms in the same method. It sets how an ion scatters and slows in plasma etching, sputtering and implantation. Each value is that of the lowest electronic state found with the nuclei at rest. A real collision can be too fast to stay in that state, and can eject electrons, and in a solid the neighbours change the last few eV.", "method": "All-electron calculations in PySCF, spin-unrestricted, with scalar relativity (spin-free X2C), Gaussian nuclei, density fitting and no spin–orbit coupling. The basis is Dyall's uncontracted all-electron triple-zeta one, to which we added even-tempered diffuse functions, and d and f functions in its gaps. It has no counterpoise correction. Of the functionals, r²SCAN is the main one, and only ωB97M-V has a term for dispersion.", "search": "At each distance r²SCAN searched the spins and the numbers of filled σ, π, δ and φ orbitals, in the like double-zeta basis, with real orbitals and the symmetry C2v. It moved one electron at a time, tried the neighbouring distances' configurations and orbitals, and tried opposite spins on the two atoms. The other methods ranked up to twelve of its configurations within 2 eV of its lowest, in that basis. Its own lowest few and each of theirs were then run in the triple-zeta basis, where each method gives its lowest. They all start from r²SCAN's orbitals, so they can miss a state that it puts higher or lacks, as where Hartree–Fock would part the two spins further, or slide into another of the same symmetry. No solution's stability was tested, so one may be a saddle point, and too high. For each free atom, up to eight within 2 eV were run in every method. A d-block atom was also run from every high-spin filling of its s and d orbitals, and of their hybrids. Under about 100 eV, Hartree–Fock then made a like search of its own for the pair, and gives the lower of its two results. MP2 and CCSD(T) weren't run on that search's states.", "correlated_methods": "CCSD(T) is unrestricted MP2 in the triple-zeta basis, plus the difference between CCSD(T) and MP2 in the double-zeta one, without its highest empty orbitals. For the pair it's the lowest over the configurations that are lowest in r²SCAN, ωB97M-V or MP2. A run with an amplitude over 0.6 has broken down, and isn't counted, for the pair or for an atom. CCSD(T) also needs the same Hartree–Fock determinant in both bases. So under 100 eV it isn't given where a jump in the difference between their MP2 correlation energies suggests otherwise, as at about 0.2% of points. MP2 and CCSD(T) correlate the outer 24 of the 88 electrons, and are given only at distances where a gap still lies between those and the rest. In MP2 tests of four heavy pairs that freeze shallow shells, that raised the repulsion by up to 4% at 20 to 110 eV, and by up to 16% at a few eV.", "formulas": "ZBL, Kr–C and Molière aren't calculations of this pair. They're the general screened Coulomb formulas that simulators of sputtering and implantation use, with the last two on Firsov's screening length, as in SDTrimSP's manual (Mutzke et al., report IPP 2019-02).", "numerical_checks": "A sample of 89 pairs was searched again, about twice as widely. Atoms with open d shells are the hardest to search, and there is one such atom in 39 of those pairs, and two in 14. Of the sample's 1845 distances, the second search was over 0.05 eV lower at 5 (at worst by 0.08 eV, for Mg–La at 2.2 Å, or 4% of its energy of 2.11 eV), and the first at 4 (at worst by 0.12 eV, for Br–Zr at 2 Å, or 7.1% of its energy of -1.67 eV). At 24 test geometries of 12 pairs, a much finer grid, exact integrals on the same density, and dropping fewer nearly dependent functions each moved r²SCAN's repulsion by at most 0.004 eV, and at most 0.7%.", "lab_check": "This sort of pair hasn't been checked against measurements, which we have only for pairs of noble gases. Pairs of noble gases missed our check against 26 curves of 14 pairs, which were fitted to the scattering of fast beams between 1954 and 1974, and mostly come from one review (Leonas, Sov. Phys. Usp. 15, 266 (1973)). At the middles of those curves, from 0.4 to 78 eV, r²SCAN's closest approach is off by a mean 5.4% (the mark was 5%, the signed mean is +3.7% and the worst 13%), CCSD(T)'s by 5.4% and the ZBL formula's by 9.7%. In its changes between pairs, of a mean 0.61 Å, r²SCAN is off by 21% (the mark was a third), with the right sign in 219 of the 222 over 0.1 Å.", "free_atoms_in_r²SCAN": {"Sr": {"spin": 0, "highest_filled_level_eV": -3.58}, "Sn": {"spin": 2, "highest_filled_level_eV": -4.41}}, "energies_eV": [{"distance_Å": 0.3, "r²SCAN": 11158.7, "LDA": 11131.4, "PBE0": 11152.1, "ωB97M-V": 11159.1, "Hartree–Fock": 11172.6, "ZBL": 11477.5, "Kr–C": 10876.2, "Molière": 11576.3}, {"distance_Å": 0.35, "r²SCAN": 7650.5, "LDA": 7627.6, "PBE0": 7646.0, "ωB97M-V": 7651.9, "Hartree–Fock": 7667.1, "ZBL": 7679.5, "Kr–C": 7264.2, "Molière": 8092.2}, {"distance_Å": 0.4, "r²SCAN": 5321.5, "LDA": 5303.0, "PBE0": 5318.1, "ωB97M-V": 5322.6, "Hartree–Fock": 5335.8, "MP2": 5331.1, "CCSD(T)": 5331.5, "ZBL": 5318.8, "Kr–C": 5010.3, "Molière": 5832.6}, {"distance_Å": 0.45, "r²SCAN": 3769.2, "LDA": 3753.8, "PBE0": 3766.5, "ωB97M-V": 3770.1, "Hartree–Fock": 3781.0, "MP2": 3775.3, "CCSD(T)": 3776.2, "ZBL": 3786.8, "Kr–C": 3546.6, "Molière": 4296.6}, {"distance_Å": 0.5, "r²SCAN": 2761.1, "LDA": 2748.2, "PBE0": 2759.2, "ωB97M-V": 2762.3, "Hartree–Fock": 2771.9, "MP2": 2766.9, "CCSD(T)": 2767.8, "ZBL": 2757.3, "Kr–C": 2565.2, "Molière": 3216.1}, {"distance_Å": 0.6, "r²SCAN": 1594.7, "LDA": 1585.4, "PBE0": 1593.4, "ωB97M-V": 1596.2, "Hartree–Fock": 1603.7, "MP2": 1598.6, "CCSD(T)": 1599.5, "ZBL": 1540.4, "Kr–C": 1413.1, "Molière": 1864.1}, {"distance_Å": 0.7, "r²SCAN": 961.6, "LDA": 954.1, "PBE0": 960.8, "ωB97M-V": 963.0, "Hartree–Fock": 970.0, "MP2": 964.7, "CCSD(T)": 965.6, "ZBL": 907.0, "Kr–C": 820.8, "Molière": 1114.9}, {"distance_Å": 0.8, "r²SCAN": 580.6, "LDA": 574.7, "PBE0": 579.9, "ωB97M-V": 581.7, "Hartree–Fock": 587.4, "MP2": 582.0, "CCSD(T)": 583.0, "ZBL": 555.3, "Kr–C": 495.5, "Molière": 681.4}, {"distance_Å": 0.9, "r²SCAN": 359.2, "LDA": 354.8, "PBE0": 358.8, "ωB97M-V": 360.2, "Hartree–Fock": 364.7, "MP2": 359.8, "CCSD(T)": 360.8, "ZBL": 350.6, "Kr–C": 307.8, "Molière": 423.2}, {"distance_Å": 1.0, "r²SCAN": 231.4, "LDA": 227.8, "PBE0": 231.2, "ωB97M-V": 232.3, "Hartree–Fock": 236.3, "MP2": 231.7, "CCSD(T)": 232.7, "ZBL": 227.1, "Kr–C": 195.3, "Molière": 266.2}, {"distance_Å": 1.1, "r²SCAN": 154.3, "LDA": 151.3, "PBE0": 154.3, "ωB97M-V": 155.1, "Hartree–Fock": 158.9, "MP2": 154.5, "CCSD(T)": 155.5, "ZBL": 150.3, "Kr–C": 125.9, "Molière": 169.1}, {"distance_Å": 1.2, "r²SCAN": 105.3, "LDA": 102.7, "PBE0": 105.3, "ωB97M-V": 106.0, "Hartree–Fock": 109.7, "MP2": 105.5, "CCSD(T)": 106.4, "ZBL": 101.5, "Kr–C": 82.2, "Molière": 108.3}, {"distance_Å": 1.3, "r²SCAN": 72.56, "LDA": 70.3, "PBE0": 72.65, "ωB97M-V": 73.29, "Hartree–Fock": 76.81, "MP2": 72.85, "CCSD(T)": 73.77, "ZBL": 69.78, "Kr–C": 54.17, "Molière": 69.88}, {"distance_Å": 1.4, "r²SCAN": 50.2, "LDA": 48.27, "PBE0": 50.36, "ωB97M-V": 50.91, "Hartree–Fock": 54.23, "MP2": 50.58, "CCSD(T)": 51.41, "ZBL": 48.76, "Kr–C": 35.97, "Molière": 45.35}, {"distance_Å": 1.5, "r²SCAN": 34.77, "LDA": 33.12, "PBE0": 34.98, "ωB97M-V": 35.45, "Hartree–Fock": 38.54, "MP2": 35.22, "CCSD(T)": 35.95, "ZBL": 34.58, "Kr–C": 24.04, "Molière": 29.58}, {"distance_Å": 1.6, "r²SCAN": 24.09, "LDA": 22.69, "PBE0": 24.33, "ωB97M-V": 24.75, "Hartree–Fock": 27.6, "MP2": 24.6, "CCSD(T)": 25.23, "ZBL": 24.86, "Kr–C": 16.15, "Molière": 19.38}, {"distance_Å": 1.8, "r²SCAN": 11.54, "LDA": 10.52, "PBE0": 11.83, "ωB97M-V": 12.18, "Hartree–Fock": 14.62, "MP2": 12.12, "CCSD(T)": 12.6, "ZBL": 13.31, "Kr–C": 7.377, "Molière": 8.415}, {"distance_Å": 2.0, "r²SCAN": 5.464, "LDA": 4.694, "PBE0": 5.773, "ωB97M-V": 6.072, "Hartree–Fock": 8.012, "MP2": 6.089, "CCSD(T)": 6.42, "ZBL": 7.417, "Kr–C": 3.416, "Molière": 3.699}, {"distance_Å": 2.2, "r²SCAN": 2.337, "LDA": 1.849, "PBE0": 2.699, "ωB97M-V": 3.118, "Hartree–Fock": 4.394, "MP2": 3.134, "CCSD(T)": 3.333, "ZBL": 4.26, "Kr–C": 1.598, "Molière": 1.642}, {"distance_Å": 2.4, "r²SCAN": 0.528, "LDA": 0.18, "PBE0": 0.865, "ωB97M-V": 1.278, "Hartree–Fock": 1.804, "MP2": 1.199, "CCSD(T)": 1.307, "ZBL": 2.504, "Kr–C": 0.754, "Molière": 0.735}, {"distance_Å": 2.6, "r²SCAN": -0.709, "LDA": -0.995, "PBE0": -0.437, "ωB97M-V": -0.028, "Hartree–Fock": 0.25, "MP2": -0.122, "CCSD(T)": -0.043, "ZBL": 1.499, "Kr–C": 0.358, "Molière": 0.332}, {"distance_Å": 2.8, "r²SCAN": -1.365, "LDA": -1.552, "PBE0": -1.092, "ωB97M-V": -0.692, "Hartree–Fock": -0.598, "MP2": -0.793, "CCSD(T)": -0.74, "ZBL": 0.909, "Kr–C": 0.171, "Molière": 0.15}], "closest_approach": {"about": "The turning point of a head-on collision with that energy in the centre-of-mass frame, by interpolating each method's energies.", "values": [{"energy_eV": 1, "distance_Å": {"r²SCAN": 2.339, "LDA": 2.291, "PBE0": 2.383, "ωB97M-V": 2.436, "Hartree–Fock": 2.49, "MP2": 2.425, "CCSD(T)": 2.438, "ZBL": 2.761, "Kr–C": 2.325, "Molière": 2.323}, "formulas'_errors_in_%_of_r²SCAN's_distance": {"ZBL": 18.0, "Kr–C": -0.6, "Molière": -0.7}, "of_the_methods_but_Hartree–Fock": {"spread_in_%_of_r²SCAN's_distance": 6.3, "against_ZBL": "all stop the atoms closer together"}}, {"energy_eV": 3, "distance_Å": {"r²SCAN": 2.147, "LDA": 2.104, "PBE0": 2.175, "ωB97M-V": 2.21, "Hartree–Fock": 2.297, "MP2": 2.211, "CCSD(T)": 2.228, "ZBL": 2.331, "Kr–C": 2.034, "Molière": 2.051}, "formulas'_errors_in_%_of_r²SCAN's_distance": {"ZBL": 8.6, "Kr–C": -5.3, "Molière": -4.4}, "of_the_methods_but_Hartree–Fock": {"spread_in_%_of_r²SCAN's_distance": 5.7, "against_ZBL": "all stop the atoms closer together"}}, {"energy_eV": 10, "distance_Å": {"r²SCAN": 1.839, "LDA": 1.813, "PBE0": 1.847, "ωB97M-V": 1.856, "Hartree–Fock": 1.926, "MP2": 1.855, "CCSD(T)": 1.868, "ZBL": 1.896, "Kr–C": 1.722, "Molière": 1.758}, "formulas'_errors_in_%_of_r²SCAN's_distance": {"ZBL": 3.1, "Kr–C": -6.4, "Molière": -4.4}, "of_the_methods_but_Hartree–Fock": {"spread_in_%_of_r²SCAN's_distance": 3.0, "against_ZBL": "all stop the atoms closer together"}}, {"energy_eV": 30, "distance_Å": {"r²SCAN": 1.54, "LDA": 1.526, "PBE0": 1.542, "ωB97M-V": 1.546, "Hartree–Fock": 1.575, "MP2": 1.545, "CCSD(T)": 1.551, "ZBL": 1.543, "Kr–C": 1.445, "Molière": 1.497}, "formulas'_errors_in_%_of_r²SCAN's_distance": {"ZBL": 0.2, "Kr–C": -6.2, "Molière": -2.8}, "of_the_methods_but_Hartree–Fock": {"spread_in_%_of_r²SCAN's_distance": 1.6, "against_ZBL": "they disagree on the sign"}}, {"energy_eV": 100, "distance_Å": {"r²SCAN": 1.214, "LDA": 1.207, "PBE0": 1.214, "ωB97M-V": 1.216, "Hartree–Fock": 1.226, "MP2": 1.214, "CCSD(T)": 1.217, "ZBL": 1.204, "Kr–C": 1.154, "Molière": 1.218}, "formulas'_errors_in_%_of_r²SCAN's_distance": {"ZBL": -0.8, "Kr–C": -4.9, "Molière": 0.4}, "of_the_methods_but_Hartree–Fock": {"spread_in_%_of_r²SCAN's_distance": 0.8, "against_ZBL": "all stop the atoms farther apart"}}, {"energy_eV": 300, "distance_Å": {"r²SCAN": 0.94, "LDA": 0.937, "PBE0": 0.94, "ωB97M-V": 0.941, "Hartree–Fock": 0.944, "MP2": 0.94, "CCSD(T)": 0.941, "ZBL": 0.935, "Kr–C": 0.906, "Molière": 0.974}, "formulas'_errors_in_%_of_r²SCAN's_distance": {"ZBL": -0.5, "Kr–C": -3.7, "Molière": 3.6}, "of_the_methods_but_Hartree–Fock": {"spread_in_%_of_r²SCAN's_distance": 0.4, "against_ZBL": "all stop the atoms farther apart"}}, {"energy_eV": 1000, "distance_Å": {"r²SCAN": 0.692, "LDA": 0.691, "PBE0": 0.692, "ωB97M-V": 0.692, "Hartree–Fock": 0.694, "MP2": 0.693, "CCSD(T)": 0.693, "ZBL": 0.681, "Kr–C": 0.663, "Molière": 0.722}, "formulas'_errors_in_%_of_r²SCAN's_distance": {"ZBL": -1.6, "Kr–C": -4.3, "Molière": 4.3}, "of_the_methods_but_Hartree–Fock": {"spread_in_%_of_r²SCAN's_distance": 0.3, "against_ZBL": "all stop the atoms farther apart"}}, {"energy_eV": 3000, "distance_Å": {"r²SCAN": 0.4862, "LDA": 0.4855, "PBE0": 0.4861, "ωB97M-V": 0.4863, "Hartree–Fock": 0.4868, "MP2": 0.4865, "CCSD(T)": 0.4866, "ZBL": 0.4864, "Kr–C": 0.4755, "Molière": 0.512}, "formulas'_errors_in_%_of_r²SCAN's_distance": {"ZBL": 0.0, "Kr–C": -2.2, "Molière": 5.4}, "of_the_methods_but_Hartree–Fock": {"spread_in_%_of_r²SCAN's_distance": 0.2, "against_ZBL": "they disagree on the sign"}}]}, "momentum_transfer_cross_section": {"about": "The classical scattering integral of 1 − cos θ over the impact area, at that energy in the centre-of-mass frame, by our own quadrature. A calculated curve counts only where it's positive, so the pair's attraction is left out. The nuclear stopping is the energy that the moving atom loses to one at rest, integrated over the impact area, and so is that area times half its loss in a head-on collision. It's for the elements' mean masses, and leaves out electronic stopping.", "values": [{"energy_eV": 100, "area_Å²": {"r²SCAN": 5.4, "LDA": 5.33, "PBE0": 5.4, "ωB97M-V": 5.41, "Hartree–Fock": 5.53, "MP2": 5.4, "CCSD(T)": 5.43, "ZBL": 5.28, "Kr–C": 4.8, "Molière": 5.27}, "formulas'_errors_in_%_of_r²SCAN's_area": {"ZBL": -2.2, "Kr–C": -11.1, "Molière": -2.3}, "nuclear_stopping": {"Sr on Sn": {"energy_in_the_laboratory_eV": 174, "eV_Å²": {"r²SCAN": 458.0, "ZBL": 448.0}}, "Sn on Sr": {"energy_in_the_laboratory_eV": 235, "eV_Å²": {"r²SCAN": 621.0, "ZBL": 607.0}}}}, {"energy_eV": 300, "area_Å²": {"r²SCAN": 3.31, "LDA": 3.28, "PBE0": 3.31, "ωB97M-V": 3.31, "Hartree–Fock": 3.34, "MP2": 3.31, "CCSD(T)": 3.31, "ZBL": 3.26, "Kr–C": 3.04, "Molière": 3.47}, "formulas'_errors_in_%_of_r²SCAN's_area": {"ZBL": -1.6, "Kr–C": -8.1, "Molière": 4.9}, "nuclear_stopping": {"Sr on Sn": {"energy_in_the_laboratory_eV": 521, "eV_Å²": {"r²SCAN": 843.0, "ZBL": 830.0}}, "Sn on Sr": {"energy_in_the_laboratory_eV": 706, "eV_Å²": {"r²SCAN": 1140.0, "ZBL": 1120.0}}}}, {"energy_eV": 1000, "area_Å²": {"r²SCAN": 1.83, "LDA": 1.82, "PBE0": 1.83, "ωB97M-V": 1.83, "Hartree–Fock": 1.84, "MP2": 1.83, "CCSD(T)": 1.84, "ZBL": 1.79, "Kr–C": 1.69, "Molière": 1.99}, "formulas'_errors_in_%_of_r²SCAN's_area": {"ZBL": -2.5, "Kr–C": -7.8, "Molière": 8.8}, "nuclear_stopping": {"Sr on Sn": {"energy_in_the_laboratory_eV": 1738, "eV_Å²": {"r²SCAN": 1560.0, "ZBL": 1520.0}}, "Sn on Sr": {"energy_in_the_laboratory_eV": 2355, "eV_Å²": {"r²SCAN": 2110.0, "ZBL": 2060.0}}}}, {"energy_eV": 3000, "area_Å²": {"r²SCAN": 0.966, "LDA": 0.962, "PBE0": 0.965, "ωB97M-V": 0.966, "Hartree–Fock": 0.968, "MP2": 0.967, "CCSD(T)": 0.967, "ZBL": 0.95, "Kr–C": 0.905, "Molière": 1.07}, "formulas'_errors_in_%_of_r²SCAN's_area": {"ZBL": -1.6, "Kr–C": -6.3, "Molière": 10.7}, "nuclear_stopping": {"Sr on Sn": {"energy_in_the_laboratory_eV": 5214, "eV_Å²": {"r²SCAN": 2460.0, "ZBL": 2420.0}}, "Sn on Sr": {"energy_in_the_laboratory_eV": 7064, "eV_Å²": {"r²SCAN": 3330.0, "ZBL": 3280.0}}}}]}, "electronic_states": {"about": "In r²SCAN. The screening is the energy as a share of the bare nuclei's repulsion. The spin is the excess of electrons with one spin over those with the other, or 2S. Where S² is well over S(S + 1), the determinant mixes several spin states, and its spin needn't be the true ground state's. Other methods' spins are given where their lowest configuration's differs. A dipole is positive if the second atom's end is. The next configuration's energy is over the lowest's, and is given only where one that was run lies within 1 eV. It has to differ in its numbers of σ, π, δ or φ electrons, or of doubly filled orbitals.", "values": [{"distance_Å": 0.3, "screening": 0.122, "electrons": "32 σ, 38 π, 14 δ, 4 φ", "spin": 4, "S²": 6.05, "highest_filled_level_eV": -3.55, "dipole_D": -1.75, "next_configuration_eV": 0.41, "starts_tried": 19}, {"distance_Å": 0.35, "screening": 0.0979, "electrons": "32 σ, 38 π, 14 δ, 4 φ", "spin": 4, "S²": 6.03, "highest_filled_level_eV": -3.81, "dipole_D": -3.4, "next_configuration_eV": 0.42, "starts_tried": 26}, {"distance_Å": 0.4, "screening": 0.0778, "electrons": "35 σ, 36 π, 13 δ, 4 φ", "spin": 2, "S²": 2.01, "highest_filled_level_eV": -3.66, "dipole_D": -0.77, "next_configuration_eV": 0.47, "starts_tried": 31}, {"distance_Å": 0.45, "screening": 0.062, "electrons": "36 σ, 36 π, 14 δ, 2 φ", "spin": 4, "S²": 6.02, "highest_filled_level_eV": -3.61, "dipole_D": 0.21, "spin_in_other_methods": {"Hartree–Fock": 6}, "next_configuration_eV": 0.05, "starts_tried": 29}, {"distance_Å": 0.5, "screening": 0.0505, "electrons": "36 σ, 36 π, 14 δ, 2 φ", "spin": 4, "S²": 6.01, "highest_filled_level_eV": -3.66, "dipole_D": -1.87, "spin_in_other_methods": {"Hartree–Fock": 6, "MP2": 6}, "next_configuration_eV": 0.35, "starts_tried": 27}, {"distance_Å": 0.6, "screening": 0.035, "electrons": "36 σ, 38 π, 14 δ", "spin": 4, "S²": 6.01, "highest_filled_level_eV": -4.21, "dipole_D": -3.83, "starts_tried": 21}, {"distance_Å": 0.7, "screening": 0.0246, "electrons": "36 σ, 38 π, 14 δ", "spin": 4, "S²": 6.01, "highest_filled_level_eV": -3.1, "dipole_D": -3.58, "spin_in_other_methods": {"LDA": 0, "ωB97M-V": 0, "MP2": 0, "CCSD(T)": 0}, "next_configuration_eV": 0.09, "starts_tried": 23}, {"distance_Å": 0.8, "screening": 0.017, "electrons": "36 σ, 40 π, 12 δ", "spin": 0, "S²": 0.0, "highest_filled_level_eV": -3.84, "dipole_D": -5.64, "next_configuration_eV": 0.41, "starts_tried": 15}, {"distance_Å": 0.9, "screening": 0.0118, "electrons": "36 σ, 40 π, 12 δ", "spin": 0, "S²": 0.0, "highest_filled_level_eV": -3.86, "dipole_D": -6.12, "next_configuration_eV": 0.56, "starts_tried": 12}, {"distance_Å": 1.0, "screening": 0.00846, "electrons": "36 σ, 40 π, 12 δ", "spin": 0, "S²": 0.0, "highest_filled_level_eV": -3.87, "dipole_D": -6.74, "next_configuration_eV": 0.63, "starts_tried": 15}, {"distance_Å": 1.1, "screening": 0.00621, "electrons": "36 σ, 40 π, 12 δ", "spin": 0, "S²": 0.0, "highest_filled_level_eV": -3.84, "dipole_D": -7.27, "next_configuration_eV": 0.75, "starts_tried": 15}, {"distance_Å": 1.2, "screening": 0.00462, "electrons": "36 σ, 40 π, 12 δ", "spin": 0, "S²": 0.0, "highest_filled_level_eV": -3.77, "dipole_D": -7.59, "next_configuration_eV": 0.91, "starts_tried": 15}, {"distance_Å": 1.3, "screening": 0.00345, "electrons": "36 σ, 40 π, 12 δ", "spin": 0, "S²": 0.0, "highest_filled_level_eV": -3.69, "dipole_D": -7.72, "starts_tried": 15}, {"distance_Å": 1.4, "screening": 0.00257, "electrons": "36 σ, 40 π, 12 δ", "spin": 0, "S²": 0.0, "highest_filled_level_eV": -3.61, "dipole_D": -7.75, "starts_tried": 15}, {"distance_Å": 1.5, "screening": 0.00191, "electrons": "36 σ, 40 π, 12 δ", "spin": 0, "S²": 0.0, "highest_filled_level_eV": -3.53, "dipole_D": -7.76, "starts_tried": 15}, {"distance_Å": 1.6, "screening": 0.00141, "electrons": "36 σ, 40 π, 12 δ", "spin": 0, "S²": 0.0, "highest_filled_level_eV": -3.45, "dipole_D": -7.79, "next_configuration_eV": 0.96, "starts_tried": 14}, {"distance_Å": 1.8, "screening": 0.000759, "electrons": "36 σ, 40 π, 12 δ", "spin": 0, "S²": 0.0, "highest_filled_level_eV": -3.27, "dipole_D": -7.97, "next_configuration_eV": 0.72, "starts_tried": 15}, {"distance_Å": 2.0, "screening": 0.000399, "electrons": "36 σ, 40 π, 12 δ", "spin": 0, "S²": 0.0, "highest_filled_level_eV": -3.09, "dipole_D": -8.34, "spin_in_other_methods": {"Hartree–Fock": 2}, "next_configuration_eV": 0.32, "starts_tried": 19}, {"distance_Å": 2.2, "screening": 0.000188, "electrons": "37 σ, 39 π, 12 δ", "spin": 2, "S²": 2.01, "highest_filled_level_eV": -3.46, "dipole_D": -4.53, "spin_in_other_methods": {"ωB97M-V": 0}, "next_configuration_eV": 0.21, "starts_tried": 18}, {"distance_Å": 2.4, "screening": 4.63e-05, "electrons": "37 σ, 39 π, 12 δ", "spin": 2, "S²": 2.01, "highest_filled_level_eV": -3.08, "dipole_D": -6.11, "next_configuration_eV": 0.06, "starts_tried": 18}, {"distance_Å": 2.6, "screening": -6.74e-05, "electrons": "38 σ, 38 π, 12 δ", "spin": 2, "S²": 2.47, "highest_filled_level_eV": -3.59, "dipole_D": -3.45, "next_configuration_eV": 0.38, "starts_tried": 19}, {"distance_Å": 2.8, "screening": -0.00014, "electrons": "38 σ, 38 π, 12 δ", "spin": 2, "S²": 2.48, "highest_filled_level_eV": -3.72, "dipole_D": -4.05, "next_configuration_eV": 0.39, "starts_tried": 18}]}, "convergence_with_the_basis": [{"distance_Å": 0.5, "r²SCAN_eV": {"double_zeta": 2785.3, "triple_zeta": 2761.1, "quadruple_zeta": 2753.4}, "triple_over_quadruple_in_%": 0.3}, {"distance_Å": 0.9, "r²SCAN_eV": {"double_zeta": 362.1, "triple_zeta": 359.2, "quadruple_zeta": 358.2}, "triple_over_quadruple_in_%": 0.3}, {"distance_Å": 1.5, "r²SCAN_eV": {"double_zeta": 35.16, "triple_zeta": 34.77, "quadruple_zeta": 34.55}, "triple_over_quadruple_in_%": 0.6}, {"distance_Å": 2.2, "r²SCAN_eV": {"double_zeta": 2.415, "triple_zeta": 2.337, "quadruple_zeta": 2.29}, "triple_over_quadruple_in_%": 2.0}], "against_VASP": {"about": "How close VASP's PAW files can come. These are other runs than those above: r²SCAN without spin and with Fermi smearing of 0.3 eV, for the pair and its atoms, so that both codes treat spin and occupations alike. The values are free energies. VASP had its PBE-made files, a cubic box of 11 Å and the stated cutoff. Its error is against PySCF with all electrons, and includes those of its frozen cores, its overlapping spheres, its cutoff and its box, and that of PySCF's basis. The box's reached 3.5% in tests with Cs, at 3 eV. VASP's error is given as a percentage only where the all-electron repulsion is over 3 eV. A null is a run that didn't converge or finish, as VASP's may not where its spheres overlap far.", "values": [{"distance_Å": 1.0, "all_electrons_eV": 231.3, "VASP_eV": {"Sr_sv and Sn at 400 eV": 128.0, "Sr_sv and Sn_d at 400 eV": 208.6, "Sr_sv_GW and Sn_sv_GW at 900 eV": 286.0}, "error_in_%": {"Sr_sv and Sn at 400 eV": -44.7, "Sr_sv and Sn_d at 400 eV": -9.8, "Sr_sv_GW and Sn_sv_GW at 900 eV": 23.6}}, {"distance_Å": 1.1, "all_electrons_eV": 154.3, "VASP_eV": {"Sr_sv and Sn at 400 eV": 94.2, "Sr_sv and Sn_d at 400 eV": 144.2, "Sr_sv_GW and Sn_sv_GW at 900 eV": 188.8}, "error_in_%": {"Sr_sv and Sn at 400 eV": -38.9, "Sr_sv and Sn_d at 400 eV": -6.5, "Sr_sv_GW and Sn_sv_GW at 900 eV": 22.4}}, {"distance_Å": 1.2, "all_electrons_eV": 105.3, "VASP_eV": {"Sr_sv and Sn at 400 eV": 69.71, "Sr_sv and Sn_d at 400 eV": 101.8, "Sr_sv_GW and Sn_sv_GW at 900 eV": 123.1}, "error_in_%": {"Sr_sv and Sn at 400 eV": -33.8, "Sr_sv and Sn_d at 400 eV": -3.3, "Sr_sv_GW and Sn_sv_GW at 900 eV": 16.9}}, {"distance_Å": 1.3, "all_electrons_eV": 72.57, "VASP_eV": {"Sr_sv and Sn at 400 eV": 52.0, "Sr_sv and Sn_d at 400 eV": 72.05, "Sr_sv_GW and Sn_sv_GW at 900 eV": 80.13}, "error_in_%": {"Sr_sv and Sn at 400 eV": -28.4, "Sr_sv and Sn_d at 400 eV": -0.7, "Sr_sv_GW and Sn_sv_GW at 900 eV": 10.4}}, {"distance_Å": 1.4, "all_electrons_eV": 50.22, "VASP_eV": {"Sr_sv and Sn at 400 eV": 39.0, "Sr_sv and Sn_d at 400 eV": 50.53, "Sr_sv_GW and Sn_sv_GW at 900 eV": 52.8}, "error_in_%": {"Sr_sv and Sn at 400 eV": -22.3, "Sr_sv and Sn_d at 400 eV": 0.6, "Sr_sv_GW and Sn_sv_GW at 900 eV": 5.1}}, {"distance_Å": 1.5, "all_electrons_eV": 34.78, "VASP_eV": {"Sr_sv and Sn at 400 eV": 29.15, "Sr_sv and Sn_d at 400 eV": 35.16, "Sr_sv_GW and Sn_sv_GW at 900 eV": 35.38}, "error_in_%": {"Sr_sv and Sn at 400 eV": -16.2, "Sr_sv and Sn_d at 400 eV": 1.1, "Sr_sv_GW and Sn_sv_GW at 900 eV": 1.7}}, {"distance_Å": 1.6, "all_electrons_eV": 24.08, "VASP_eV": {"Sr_sv and Sn at 400 eV": 21.52, "Sr_sv and Sn_d at 400 eV": 24.34, "Sr_sv_GW and Sn_sv_GW at 900 eV": 24.08}, "error_in_%": {"Sr_sv and Sn at 400 eV": -10.6, "Sr_sv and Sn_d at 400 eV": 1.1, "Sr_sv_GW and Sn_sv_GW at 900 eV": 0.0}}, {"distance_Å": 1.8, "all_electrons_eV": 11.47, "VASP_eV": {"Sr_sv and Sn at 400 eV": 11.14, "Sr_sv and Sn_d at 400 eV": 11.6, "Sr_sv_GW and Sn_sv_GW at 900 eV": 11.41}, "error_in_%": {"Sr_sv and Sn at 400 eV": -2.9, "Sr_sv and Sn_d at 400 eV": 1.1, "Sr_sv_GW and Sn_sv_GW at 900 eV": -0.5}}, {"distance_Å": 2.0, "all_electrons_eV": 5.262, "VASP_eV": {"Sr_sv and Sn at 400 eV": 5.328, "Sr_sv and Sn_d at 400 eV": 5.384, "Sr_sv_GW and Sn_sv_GW at 900 eV": 5.264}, "error_in_%": {"Sr_sv and Sn at 400 eV": 1.3, "Sr_sv and Sn_d at 400 eV": 2.3, "Sr_sv_GW and Sn_sv_GW at 900 eV": 0.0}}, {"distance_Å": 2.2, "all_electrons_eV": 2.074, "VASP_eV": {"Sr_sv and Sn at 400 eV": 2.163, "Sr_sv and Sn_d at 400 eV": 2.158, "Sr_sv_GW and Sn_sv_GW at 900 eV": 2.094}}, {"distance_Å": 2.4, "all_electrons_eV": 0.321, "VASP_eV": {"Sr_sv and Sn at 400 eV": 0.386, "Sr_sv and Sn_d at 400 eV": 0.378, "Sr_sv_GW and Sn_sv_GW at 900 eV": 0.355}}]}, "run_times": ["a free atom's levels in PySCF, in r²SCAN and then Hartree–Fock, to choose its frozen core, 2 runs (1 atoms): 3 to 9 s each on 16 vCPUs (AMD EPYC).", "all-electron runs of a free atom in PySCF: a search of its configurations in r²SCAN, and then LDA, PBE0, ωB97M-V, Hartree–Fock, MP2 and CCSD(T), 2 runs (1 atoms): 31 to 34 s each on 16 vCPUs (AMD EPYC).", "all-electron runs of the pair at each distance in PySCF: a search of its configurations in r²SCAN, and then LDA, PBE0, ωB97M-V, Hartree–Fock, MP2 and CCSD(T) (2 atoms): 4,834 s on 32 vCPUs (AMD EPYC).", "a search of the pair's configurations, in all-electron Hartree–Fock in PySCF (2 atoms): 3,736 s on 16 vCPUs (AMD EPYC).", "all-electron r²SCAN single points without spin in PySCF, of the pair and its atoms (2 atoms): 170 s on 16 vCPUs (Intel Xeon)."]}